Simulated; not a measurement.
{"formula": "Ca3La2YTe6", "space_group": "C2/m", "property": "relaxed structure and formation energy", "method": {"name": "r²SCAN+rVV10", "program": "dft"}, "notes": ["A learned potential took the relaxation's first steps, and DFT finished it. No distortion of lower symmetry was looked for, except any that an order of spins or orbitals brings, so the crystal may be unstable against one.", "The values with spin–orbit coupling rest on a further run, with no atom moved. All the others leave it out.", "The hull is built from a list of measured and predicted phases of these elements, in the same method. Most of those were relaxed by a learned potential and then loosely by DFT, which in a few left the potential's cell as it was.", "In our tests the cohesive energies of 22 transition metals missed by 0.4 eV per atom on average, and a compound carries its elements' errors in proportion.", "The states at the Fermi level are averaged over about 0.1 eV.", "A label such as Ca1 counts that element's sites, in the structure's order.", "The formation energy is relative to fcc Ca, double hcp La, hcp Y (ferromagnetic in r²SCAN+rVV10, unlike the real metal; the moments lower that metal by about 40 meV per Y atom) and trigonal Te.", "Our list of phases has no other structure of this formula, so none was compared."], "values": {"formation_energy_eV_per_atom": -1.8, "energy_above_hull_meV_per_atom": 41, "cohesive_energy_eV_per_atom": 4.67, "band_gap_eV": 0.0, "states_at_fermi_level_per_eV_per_atom": 0.43, "unenhanced_sommerfeld_coefficient_mJ_per_K2_per_mol_of_atoms": 1.02, "density_g_per_cm3": 5.44, "volume_Å3_per_atom": 31.84, "magnetic_order": "none", "formation_energy_with_spin_orbit_eV_per_atom": -1.792, "band_gap_with_spin_orbit_eV": 0.0, "states_at_fermi_level_with_spin_orbit_per_eV_per_atom": 0.43, "dimensions_of_bonding": 3, "is_polar": false, "nearest_neighbours_Å": {"Ca–Te": 3.09, "Y–Te": 3.12, "La–Te": 3.22}, "neighbours": {"Ca1": "6 Te (2 at 3.09 and 4 at 3.21 Å) [CaTe₆ octahedron]", "Ca2": "6 Te at 3.10 to 3.18 Å [CaTe₆ octahedron]", "La": "6 Te (3 at 3.22, 2 at 3.24 and 1 at 3.26 Å) [LaTe₆ octahedron, angles 87 to 95°]", "Y": "6 Te (2 at 3.12 and 4 at 3.13 Å) [YTe₆ octahedron]", "Te1": "3 Ca (1 at 3.09 and 2 at 3.10 Å) and 3 La at 3.22 Å", "Te2": "1 Y at 3.12 Å, 3 Ca (2 at 3.13 and 1 at 3.18 Å) and 2 La at 3.24 Å", "Te3": "2 Y at 3.13 Å, 3 Ca (1 at 3.17 and 2 at 3.21 Å) and 1 La at 3.26 Å"}, "lowest_mixture_of_other_formulas": [{"formula": "CaTe", "space_group": "Fm-3m", "share_of_atoms": 0.5, "formation_energy_eV_per_atom": -1.927, "structure_is_from": "the Materials Project"}, {"formula": "LaTe", "space_group": "Fm-3m", "share_of_atoms": 0.333, "formation_energy_eV_per_atom": -1.842, "structure_is_from": "the Materials Project"}, {"formula": "YTe", "space_group": "P6_3/mmc", "share_of_atoms": 0.167, "formation_energy_eV_per_atom": -1.578, "structure_is_by_analogy": true}], "energy_above_that_mixture_meV_per_atom": 41}, "structure": {"cell": {"a": 19.628, "b": 4.451, "c": 9.026, "beta": 104.3}, "sites": [["Ca", "2a", 0, 0, 0], ["Ca", "4i", 0.3311, 0, 0.6652], ["La", "4i", 0.3313, 0, 0.1615], ["Y", "2c", 0, 0, 0.5], ["Te", "4i", 0.1624, 0, 0.0921], ["Te", "4i", 0.1639, 0, 0.5753], ["Te", "4i", 0.4975, 0, 0.7426]], "relaxed_in": "r²SCAN+rVV10", "before_relaxation": {"source": "a calculated one from the Alexandria database", "space_group": "C2/m", "cell": {"a": 19.754, "b": 4.473, "c": 9.086, "beta": 104.45}, "sites": [["Ca", "2a", 0, 0, 0], ["Ca", "4i", 0.3313, 0, 0.6657], ["La", "4i", 0.3325, 0, 0.1649], ["Y", "2c", 0, 0, 0.5], ["Te", "4i", 0.1633, 0, 0.0901], ["Te", "4i", 0.1639, 0, 0.575], ["Te", "4i", 0.4974, 0, 0.7429]]}}, "notes_on_the_results": {"notes": ["Through its 6 Te, Ca1 shares edges with 6 Ca, 4 La and 2 Y, and corners with 2 La and 4 Y. Through its 6 Te, Ca2 shares edges with 6 Ca, 4 La and 2 Y, and corners with 5 La and 1 Y. Through its 6 Te, La shares edges with 6 Ca, 4 La and 2 Y, and corners with 6 Ca. Through its 6 Te, Y shares edges with 6 Ca, 4 La and 2 Y, and corners with 6 Ca.", "The YTe in the mixture lies 35 meV per atom below a measured form, which is in space group Fm-3m (COD 9008769).", "No lower state came from starting with parallel or opposed spins. The first, coarse run had moments, which died in the relaxation."], "on_the_method": {"known_error": "On compounds with a large volume per atom in our tests, it missed measured formation enthalpies by 0.06 eV per atom and volumes by 1.7% on average. Its competing phases and elements may have used any of our builds. Put on one zero, their energies agreed within 0.13 meV per atom in nine of ten, but about one magnetic run in fifty ended in another state."}}, "run_times": {"relaxation_and_ground_state": ["The learned potential PET-MAD, first guess at the structure, which DFT may not use (12 atoms): 12 s on 4 vCPUs (Intel Xeon).", "r²SCAN+rVV10 single point (12 atoms, 24 k-points, spin-polarised): 26 s on 4 vCPUs (Intel Xeon).", "r²SCAN+rVV10 single point, 12 runs: from 4 s (12 atoms, 96 k-points, light settings) to 51 s (24 atoms, 60 k-points, spin-polarised, light settings) on 16 vCPUs, summing to 4.3 min.", "r²SCAN+rVV10 relaxation, 2 runs (12 atoms, 108 k-points, spin-polarised, 5 steps): 24 to 37 s each on 16 vCPUs (AMD EPYC).", "r²SCAN+rVV10 single point with band energies (12 atoms, 135 k-points, bands at 196 k-points): 18 s on 16 vCPUs (AMD EPYC).", "r²SCAN+rVV10 single point with density of states (12 atoms, 80 k-points, 640-point k-mesh for the density of states): 24 s on 16 vCPUs (AMD EPYC).", "r²SCAN+rVV10+SOC single point with density of states (12 atoms, 80 k-points, 640-point k-mesh for the density of states): 69 s on 16 vCPUs (AMD EPYC).", "Together these used 1.9 vCPU-hours."]}}